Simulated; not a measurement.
{"formula": "CaMnO2", "space_group": "R-3m", "property": "magnetic ground state among collinear orders", "method": {"name": "r²SCAN+U (U = 1.7 eV on Mn)", "program": "dft", "known_error": "On oxides and halides with a U in our tests, it told rightly whether a magnet has a net moment or is an antiferromagnet in 158 of 184, missed measured ordered moments by 0.3 μB on average, and gave an order to 10 of 11 that really have none. Its competing phases and elements may have used one too. Put on one zero, their energies agreed within 0.13 meV per atom in nine of ten, but about one magnetic run in fifty ended in another state."}, "notes": ["The moments are spins alone, and a site's is that within a sphere whose radius is about 0.4 of its atom's shortest bond.", "In our tests on oxides of divalent Mn or Ni, the gap in r²SCAN with a U was mostly too narrow, by up to 1.8 eV."], "caution": "Some of these results are doubtful; see the notes after them.", "structure": {"cell": {"a": 3.277, "c": 15.836}, "sites": [["Ca", "3a", 0, 0, 0], ["Mn", "3b", 0, 0, 0.5], ["O", "6c", 0, 0, 0.2457]], "relaxed_in": "r²SCAN+U (U = 1.7 eV on Mn)", "starting_structure": "a calculated one from the Materials Project"}, "values": {"magnetic_order": "antiferromagnetic", "kind_of_order_is_decided_in_this_method": true, "net_moment_μB_per_formula_unit": 0.0, "site_moments_μB": {"Mn": [4.31, -4.31], "O": [0.03, -0.03]}, "list_of_orders": [{"order": "the ground state's order (spins opposed in 2/3 of the Mn–Mn pairs at 3.28 Å, 2/3 at 5.60 Å and 1/3 at 5.69 Å)", "energy_meV_per_magnetic_atom": -9.8}, {"order": "spins opposed in 2/3 of the Mn–Mn pairs at 3.28 Å, 1/3 at 5.60 Å and 1/3 at 5.69 Å", "energy_meV_per_magnetic_atom": -9.8}, {"order": "spins opposed in 2/3 of the Mn–Mn pairs at 3.28 Å, 1/3 at 5.60 Å and 2/3 at 5.69 Å", "energy_meV_per_magnetic_atom": -9.8}, {"order": "spins opposed in 2/3 of the Mn–Mn pairs at 3.28 Å, 2/3 at 5.60 Å and 2/3 at 5.69 Å", "energy_meV_per_magnetic_atom": -9.2}, {"order": "parallel spins", "energy_meV_per_magnetic_atom": 0}]}, "ground_state": {"method": "r²SCAN+U", "program": "dft", "energy_above_hull_meV_per_atom": 23}, "notes_on_the_results": {"notes": ["By their coarse meshes of k-points, the list's energies can be several meV off.", "Spins are opposed in 2/3 of the Mn–Mn pairs at 3.28 Å.", "This is the lowest state found from seven collinear starts. The list's distances and energies, per Mn, are from rougher runs with fewer k-points, on the structure relaxed from parallel spins. With the two compared states relaxed and with the full k-points, this state lies 10.7 meV per Mn below parallel spins. The list leaves out further states, from −5.3 up.", "In its magnetic order, a distortion shifts atoms by up to 0.02 Å, which is averaged out in the structure that is given."]}}